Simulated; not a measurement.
{"formula": "Ni2Mo3O8", "space_group": "P6_3mc", "property": "the gap in a hybrid made for molecules, with unscreened exchange at long range", "method": {"name": "a long-range corrected hybrid, starting from the crystal as relaxed in r²SCAN+U (U = 2.4 eV on Ni and 2.7 eV on Mo)", "program": "dft", "settings": {"hybrid": "LC-wPBE"}, "run_in": "LC-ωPBE", "as_run": ["The DFT code calculated the crystal as relaxed in r²SCAN+U, with no atom moved and in its magnetic order, in LC-ωPBE, which has no exact exchange at short range and 100% at long range, on PBE."], "in_general": "CAM-B3LYP (Yanai et al., 2004) and LC-ωPBE (Vydrov and Scuseria, 2006) lack a crystal's screening. Spin–orbit coupling and zero-point motion are left out. Allowing for those, in our tests CAM-B3LYP's gaps were 1 to 3 eV too wide in semiconductors and main-group oxides, and LC-ωPBE's 4 to 5, reaching 5 and 7 with partly filled d shells. CAM-B3LYP was within about 1 eV in alkali halides and alkaline-earth fluorides. The DFT code gives the levels and the moments. Our own scripts find the band edges, taking levels between the k-mesh's points from a like hybrid of shorter range."}, "notes": ["The DFT code calculated the crystal as relaxed in r²SCAN+U, with no atom moved and in its magnetic order, in LC-ωPBE, which has no exact exchange at short range and 100% at long range, on PBE."], "structure": {"cell": {"a": 5.745, "c": 9.937}, "sites": [["Ni", "2b", "1/3", "2/3", 0], ["Ni", "2b", "1/3", "2/3", 0.438], ["Mo", "6c", 0.1455, 0.8545, 0.7007], ["O", "2a", 0, 0, 0.0584], ["O", "2b", "1/3", "2/3", 0.8027], ["O", "6c", 0.1691, 0.8309, 0.3165], ["O", "6c", 0.4886, 0.5114, 0.5843]], "relaxed_in": "r²SCAN+U (U = 2.4 eV on Ni and 2.7 eV on Mo)", "starting_structure": "a calculated one from the Materials Cloud three-dimensional crystals database, as copied in the data set Massive Atomic Diversity"}, "values": {"band_gap_by_LC-ωPBE_in_eV": 8.14}, "notes_on_the_results": {"notes": ["Band gap (LC-ωPBE): 8.14 eV, indirect, from M to K. Both edges belong to the minority spin. The least direct gap within one spin is 8.20 eV, at M. r²SCAN+U's own gap is 2.25 eV, and its least direct gap within one spin is 2.28 eV.", "Moments in LC-ωPBE: Ni1 1.67 (1.67 before), Ni2 1.71 (1.70 before) μB, with a net moment of 4.00 μB per formula unit."]}, "run_times": {"this_calculation": ["LC-ωPBE single point (26 atoms, 48 k-points, spin-polarised): 2.6 min on 16 vCPUs (AMD EPYC).", "The DFT code, double-range-separated hybrid single point with band energies (26 atoms, 48 k-points, bands at 4 k-points, spin-polarised): 4.5 min on 16 vCPUs (AMD EPYC).", "Together these used 1.9 vCPU-hours."]}}